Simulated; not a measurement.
{"material": "a (111) superlattice of rock-salt SrO and BaO, with 2 and 2 planes of cations in turn, stress-free", "wanted": "its permittivity, soft modes and gap, as a capacitor's dielectric", "series": ["a (hkl) superlattice of rock-salt SrO and BaO, with 2 and 2 planes of cations in turn, stress-free: the layers' plane changes", "a (111) superlattice of rock-salt SrO and BaO, stress-free: the number of planes of each changes"], "method": "Plane-wave PAW DFT in VASP 6.6.1 (a patched build, r10), at 0 K and without spin, in a neutral periodic cell, Sr₈Ba₈O₁₆. It has a cutoff of 600 eV, mostly the GW potentials, a correction for Pulay stress, and 16 k-points, moved a quarter of a step off Γ. The learned potential PET-MAD searched for distortions from 34 shaken starts, and PBEsol relaxed its lowest minimum. Each functional relaxed the atoms and the lattice itself, and went on downhill wherever a vibration at Γ was unstable, alone or with a strain, whose stiffness was taken from the learned potential. So only distortions with this cell's period were tried. Force constants are by central differences: along all 93 directions in PBEsol, and along the soft and polar ones (15 in r²SCAN+rVV10 and 15 in the LDA) in the others, with PBEsol's between the rest. Optical permittivities and Born charges are by perturbation theory, which VASP doesn't have for meta-GGAs. So each permittivity that is labelled r²SCAN+rVV10 has that functional's structure and forces, but PBEsol's optical part and Born charges on that structure. For fields of 1 MV/cm, the atoms are relaxed at fixed strain under the field's forces on their zero-field Born charges, with the symmetry that the field leaves. Gaps are on a finer mesh through Γ. A hybrid's is for the r²SCAN+rVV10 structure, as PBEsol's gap there plus the hybrid's change from it on a coarse mesh. The dielectric-dependent hybrid is PBE0 with its share of exact exchange set to 1 over PBEsol's mean optical permittivity there.", "definitions": "Permittivities are relative and at fixed strain, for one domain with classical ions at 0 K, and have no part from moving walls, hopping defects or carriers. a, b and c are the conventional axes of the ideal rock-salt structure, as this cell deforms them. Where it shears them, values along a, b and c are along the three perpendicular directions that lie nearest to them. A mean is a third of the trace. A numerical range is for every force constant being 0.1 eV/Å² stiffer or softer, and a permittivity is given as over a value where a direction that carries a dipole is too flat to resolve. The permittivity between two fields is the change in electric displacement over the change in field, each applied to the relaxed cell. An axis's soft mode is the lowest transverse vibration that gives at least a tenth of the ions' permittivity along it, or else the one that gives most. Where several give about a tenth, a slight change in the forces can change which that is. A negative frequency is an imaginary one. A polar distortion is one that allows a polarisation which the ions on their ideal sites wouldn't, and may be only a dopant's off-centring. Shifts are from the nearest ideal sites, less the anions' mean shift. Their polarisation has no part from the electrons, and includes that of the atoms that move around a dopant or vacancy, which isn't ferroelectricity. Space groups hold within 0.012 Å, and coordinations are Hoppe's effective ones. A cell's framework is the bonds of the cations on Sr's sites, up to 1.3 times each one's mean length. The cell counts as its phase while it keeps most of the ideal framework's bonds, gains few others, and keeps roughly its shape, so it may be tilted, distorted, or rebuilt around a dopant.", "known_errors": ["Against measurements, where the first method is judged by marks that were set beforehand. In these checks alone, a cell with any polar distortion counts as having a 1/ε of 0, since none of the measured crystals is ferroelectric.", "1/ε of rock-salt oxides at room temperature, in r²SCAN+rVV10, PBEsol and the LDA: 4 values are off by a mean 20%, 32% and 29%, or with signs −18%, −32% and −27% (mark 20%). That passes.", "1/ε between undoped oxides or their axes, in r²SCAN+rVV10, PBEsol and the LDA: 20 changes are off by 23%, 24% and 26% of their mean size (mark 50%); the sign is right in 20, 20 and 20 of 20 (mark 80%). That passes. Scored again afterwards, with each polar cell's own permittivity: 20 changes are off by 24%, 26% and 26% of their mean size; the sign is right in 20, 19 and 20 of 20.", "The permittivity in a field has no check against measurements for such oxides.", "Undoped oxides' soft modes at room temperature, in r²SCAN+rVV10, PBEsol and the LDA: 11 values are off by a mean 17%, 27% and 15%, or with signs −14%, −27% and −9% (mark 15%). That misses.", "Undoped oxides' lattice constants at room temperature, in r²SCAN+rVV10, PBEsol and the LDA: 12 values are off by a mean 0.2%, 0.3% and 1.2%, or with signs −0.2%, −0.3% and −1.2% (mark 0.5%). That passes.", "Undoped oxides' optical permittivity, which for the first method is PBEsol's on its structure, in r²SCAN+rVV10, PBEsol and the LDA: 7 values are off by a mean 15%, 16% and 15%, or with signs 15%, 16% and 15% (mark 10%). That misses.", "Undoped oxides' gaps, mostly optical ones, in HSE06, the dielectric-dependent hybrid, r²SCAN+rVV10, PBEsol and the LDA: 18 values are off by a mean 8%, 6%, 29%, 42% and 40%, or with signs −2.6%, 3.0%, −29%, −42% and −40% (mark 10%); 11 changes are off by 38%, 20%, 38%, 48% and 43% of their mean size (mark 50%); the sign is right in 10, 11, 10, 9 and 10 of 11 (mark 80%). That passes.", "No superlattice has a check against measurements.", "A finer k-mesh moved a soft mode's force constant by up to 0.1 eV/Å² in rutile, anatase and SrTiO₃, which is about 3% of a permittivity of 100, and 30% of one of 1,000. Equivalent axes can differ by as much. Four cases were repeated whole on finer meshes, which moved their gaps by under 1%.", "In the first 63 repeats in Quantum ESPRESSO, with other potentials, PBEsol's 1/ε differed by a median 3%. Soft crystals differed more: KTaO₃'s permittivity was about 330 here and 2,500 there, and BaO's 109 and 75.", "The learned potential slightly favours polar forms. Of the first 135 cells that were searched again from another seed, two ended lower, by 1 and 4 meV per formula unit. "], "static_permittivity_normal_to_the_layers": {"r²SCAN+rVV10": 27.4, "PBEsol": 35.6, "LDA": 33.1}, "static_permittivity_along_a_b_c": {"r²SCAN+rVV10": [29.1, 29.1, 29.1], "PBEsol": [39.1, 39.1, 39.1], "LDA": [36.7, 36.7, 36.7]}, "mean_static_permittivity": {"r²SCAN+rVV10": 29.1, "PBEsol": 39.1, "LDA": 36.7}, "principal_static_permittivities": {"r²SCAN+rVV10": [27.4, 30.0, 30.0], "PBEsol": [35.6, 40.9, 40.9], "LDA": [33.1, 38.5, 38.5]}, "optical_permittivity_along_a_b_c": {"PBEsol on the r²SCAN+rVV10 structure": [4.12, 4.12, 4.12], "PBEsol": [4.12, 4.12, 4.12], "LDA": [4.13, 4.13, 4.13]}, "normal to the layers": {"static_permittivity's_numerical_range": {"r²SCAN+rVV10": [26.7, 28.3], "PBEsol": [34.2, 37.1], "LDA": [32.0, 34.3]}, "permittivity_between_fields_of_±1_MV_per_cm": {"r²SCAN+rVV10": 27.5, "PBEsol": 35.7, "LDA": 33.1}, "polarisation_gained_in_each_field_uC_per_cm2": {"r²SCAN+rVV10": [2.34, 2.34], "PBEsol": [3.07, 3.07], "LDA": [2.84, 2.84]}, "energy_stored_in_each_field_J_per_cm3": {"r²SCAN+rVV10": [1.16, 1.16], "PBEsol": [1.53, 1.53], "LDA": [1.41, 1.41]}}, "soft_mode_along_a_b_c_per_cm": {"r²SCAN+rVV10": [158, 158, 158], "PBEsol": [136, 136, 136], "LDA": [61, 61, 61]}, "its_share_of_the_ions'_permittivity": {"r²SCAN+rVV10": [0.58, 0.58, 0.58], "PBEsol": [0.57, 0.57, 0.57], "LDA": [0.1, 0.1, 0.1]}, "the_cell's_lowest_and_highest_optical_vibration_per_cm": {"PBEsol": [54, 419]}, "gap_eV": {"r²SCAN+rVV10": 2.78, "PBEsol": 2.32, "LDA": 2.17, "HSE06": 3.83, "dielectric-dependent hybrid": 4.5}, "dielectric-dependent_hybrid's_share_of_exact_exchange": 0.243, "space_group": {"r²SCAN+rVV10": "R-3m", "PBEsol": "R-3m", "LDA": "R-3m"}, "a_b_c_A": {"r²SCAN+rVV10": [5.332, 5.332, 5.332], "PBEsol": [5.309, 5.309, 5.309], "LDA": [5.254, 5.254, 5.254]}, "angles_deg": {"r²SCAN+rVV10": [89.7, 89.7, 89.7], "PBEsol": [89.8, 89.8, 89.8], "LDA": [89.7, 89.7, 89.7]}, "volume_per_formula_unit_A3": {"r²SCAN+rVV10": 37.89, "PBEsol": 37.41, "LDA": 36.26}, "mean_polar_shift_of_Sr_along_a_b_c_A": {"r²SCAN+rVV10": [0.0, 0.0, 0.0], "PBEsol": [0.0, 0.0, 0.0], "LDA": [0.0, 0.0, 0.0]}, "what_explains_them_in_r²SCAN+rVV10": {"by_element": {"Sr": {"mean_bond_A": 2.61, "shortest_bond_A": 2.609, "coordination": 6.0, "largest_shift_A": 0.1, "mean_PBEsol_born_charge_along_a_b_c_e": [2.49, 2.49, 2.49]}, "Ba": {"mean_bond_A": 2.724, "shortest_bond_A": 2.724, "coordination": 6.0, "largest_shift_A": 0.1, "mean_PBEsol_born_charge_along_a_b_c_e": [2.74, 2.74, 2.74]}, "O": {"largest_shift_A": 0.2, "mean_PBEsol_born_charge_along_a_b_c_e": [-2.62, -2.62, -2.62]}}, "framework's_bonds": {"ideal": 96, "lost": 0, "new": 0}, "valence_edge": {"over_the_mean_potential_at_the_oxygen_cores_eV": 121.1, "elements'_shares": {"O": 0.85, "Ba": 0.12}}, "conduction_edge": {"over_the_mean_potential_at_the_oxygen_cores_eV": 123.88, "elements'_shares": {"Ba": 0.61, "Sr": 0.33, "O": 0.06}}}, "changes": {"from": "rock-salt SrO, stress-free", "1000 over the mean static permittivity": {"r²SCAN+rVV10": -24.4, "PBEsol": -25.3, "LDA": -26.9, "methods_agree_on_the_sign": "yes"}, "the gap, in eV": {"r²SCAN+rVV10": -0.97, "PBEsol": -0.87, "LDA": -0.94, "HSE06": -0.98, "dielectric-dependent hybrid": -1.12, "methods_agree_on_the_sign": "yes"}}, "r²SCAN+rVV10_structure": {"cell_A": [[5.319, 0.0, -5.319], [5.319, -5.319, 0.0], [-10.689, -5.37, -5.37]], "fractional_positions": {"Sr": "0.2526 0.7526 0.7579; 0.7526 0.2526 0.7579; 0.2526 0.2526 0.7579; 0.7526 0.7526 0.7579; 0.9974 0.4974 0.9921; 0.4974 0.9974 0.9921; 0.9974 0.9974 0.9921; 0.4974 0.4974 0.9921", "Ba": "0.0027 0.0027 0.5080; 0.0027 0.5027 0.5080; 0.5027 0.0027 0.5080; 0.5027 0.5027 0.5080; 0.2473 0.2473 0.2420; 0.2473 0.7473 0.2420; 0.7473 0.2473 0.2420; 0.7473 0.7473 0.2420", "O": "0.1250 0.1250 0.8750; 0.6250 0.6250 0.8750; 0.1250 0.6250 0.8750; 0.6250 0.1250 0.8750; 0.1250 0.1250 0.3750; 0.3803 0.3803 0.6410; 0.8803 0.8803 0.6410; 0.3803 0.8803 0.6410; 0.8803 0.3803 0.6410; 0.3697 0.3697 0.1090; 0.6250 0.6250 0.3750; 0.6250 0.1250 0.3750; 0.1250 0.6250 0.3750; 0.8697 0.8697 0.1090; 0.8697 0.3697 0.1090; 0.3697 0.8697 0.1090"}}, "run_times": ["a search with the learned potential PET-MAD, 3 runs (16 to 32 atoms): 40 to 58 s each on 16 vCPUs (AMD EPYC).", "PBEsol relaxation in VASP, 2 runs (32 atoms): 415 to 949 s each on 32 vCPUs (AMD EPYC, Intel Xeon).", "PBEsol forces on displaced atoms in VASP (32 atoms): 2,366 s on 32 vCPUs (AMD EPYC).", "r²SCAN+rVV10 relaxation in VASP (32 atoms): 1,819 s on 32 vCPUs (Intel Xeon).", "PBEsol permittivity and Born charges by perturbation theory in VASP, 2 runs (32 atoms): 2,574 to 3,583 s each on 32 vCPUs (AMD EPYC, Intel Xeon).", "r²SCAN+rVV10 forces on displaced atoms in VASP, 2 runs (32 atoms): 1,308 to 1,490 s each on 32 vCPUs (AMD EPYC, Intel Xeon).", "r²SCAN+rVV10 relaxation under constant forces in VASP (32 atoms): 1,648 s on 32 vCPUs (AMD EPYC).", "r²SCAN+rVV10 levels on a fine mesh in VASP (32 atoms): 836 s on 32 vCPUs (Intel Xeon).", "PBEsol relaxation under constant forces in VASP (32 atoms): 443 s on 32 vCPUs (Intel Xeon).", "PBEsol levels on a fine mesh in VASP, 2 runs (32 atoms): 254 to 410 s each on 32 vCPUs (AMD EPYC, Intel Xeon).", "LDA relaxation in VASP (32 atoms): 673 s on 32 vCPUs (AMD EPYC).", "LDA forces on displaced atoms in VASP (32 atoms): 628 s on 32 vCPUs (Intel Xeon).", "LDA permittivity and Born charges by perturbation theory in VASP (32 atoms): 3,588 s on 32 vCPUs (AMD EPYC).", "LDA relaxation under constant forces in VASP (32 atoms): 540 s on 32 vCPUs (Intel Xeon).", "LDA levels on a fine mesh in VASP (32 atoms): 262 s on 32 vCPUs (Intel Xeon).", "HSE06 single point in VASP, 3 runs (16 to 32 atoms): 338 to 1,044 s each on 32 vCPUs (AMD EPYC, Intel Xeon).", "dielectric-dependent hybrid single point in VASP (32 atoms): 871 s on 32 vCPUs (AMD EPYC).", "PBEsol relaxation in VASP, 4 runs (16 atoms): 122 to 214 s each on 16 vCPUs (AMD EPYC).", "PBEsol forces on displaced atoms in VASP, 2 runs (16 atoms): 356 to 486 s each on 16 vCPUs (AMD EPYC).", "r²SCAN+rVV10 relaxation in VASP, 2 runs (16 atoms): 925 to 1,218 s each on 16 vCPUs (AMD EPYC).", "PBEsol permittivity and Born charges by perturbation theory in VASP, 2 runs (16 atoms): 752 to 1,070 s each on 16 vCPUs (AMD EPYC).", "r²SCAN+rVV10 forces on displaced atoms in VASP, 3 runs (16 atoms): 663 to 1,448 s each on 16 vCPUs (AMD EPYC).", "LDA relaxation in VASP, 2 runs (16 atoms): 287 to 299 s each on 16 vCPUs (AMD EPYC).", "LDA forces on displaced atoms in VASP, 2 runs (16 atoms): 158 to 439 s each on 16 vCPUs (AMD EPYC, Intel Xeon).", "PBEsol levels on a fine mesh in VASP, 2 runs (16 atoms): 141 to 188 s each on 16 vCPUs (AMD EPYC, Intel Xeon)."]}